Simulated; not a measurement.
{"formula": "Pd3Te2Se2", "space_group": "C2/m", "property": "plasma frequency and Fermi velocity", "method": {"name": "r²SCAN", "program": "The DFT code and BoltzTraP2 26.3.1", "known_error": "In our tests on 28 metals, its plasma frequencies missed the measured ones by 13% in the median and were mostly too high, most of all in the magnets Fe and FeSn, at 1.7 and 2.6 times the measured."}, "notes": ["BoltzTraP2 interpolated the bands from 1018 irreducible k-points. The sums over the Fermi surface are at 300 K, without spin–orbit coupling. The plasma frequency is Drude's, unscreened. All electrons are taken to have one mean free path λ, which isn't calculated. Correlations that make electrons heavier are left out."], "structure": {"cell": {"a": 12.997, "b": 3.9, "c": 6.743, "beta": 108.17}, "sites": [["Pd", "2a", 0, 0, 0], ["Pd", "4i", 0.2381, 0, 0.7427], ["Te", "4i", 0.3723, 0, 0.1331], ["Se", "4i", 0.1514, 0, 0.3361]], "relaxed_in": "r²SCAN", "starting_structure": "a calculated one from the Alexandria database"}, "values": {"plasma_frequency_eV": 3.33, "rms_fermi_velocity_1e5_m_per_s": 4.61, "resistivity_times_mean_free_path_1e-16_ohm_m2": 22.3, "lowest_plasma_frequency_eV": 2.67, "highest_plasma_frequency_eV": 3.82, "resistivity_times_mean_free_path_along_best_axis_1e-16_ohm_m2": 18.2, "resistivity_times_mean_free_path_along_worst_axis_1e-16_ohm_m2": 31.6}, "ground_state": {"method": "r²SCAN", "program": "dft", "energy_above_hull_meV_per_atom": 84, "magnetic_order": "none"}, "notes_on_the_results": {"notes": ["The plasma frequency is 3.82 eV along b, 3.40 at 18° from [10−1] and 2.67 at 18° from [101], with a root mean square of 3.33. On their own k-mesh, these sums have 0.46 states per eV and atom at the Fermi level.", "The resistivity times λ is 18.2 × 10⁻¹⁶ Ω m² along b, 21.0 at 22° from c and 31.6 at 10° from [101], with a harmonic mean of 22.3."]}, "run_times": {"this_property": ["r²SCAN single point with band energies, 5 runs (7 atoms, 288 k-points): from 14 s (bands at 320 k-points) to 36 s (bands at 384 k-points) on 16 vCPUs, summing to 1.9 min.", "BoltzTraP2, band interpolation and Boltzmann transport, 3 runs (7 atoms): from 4 s (4 bands, 144 irreducible k-points) to 8 s (6 bands, 1,018 irreducible k-points) on 4 vCPUs (AMD EPYC), summing to 17 s.", "Together these used 32 vCPU-minutes."]}}